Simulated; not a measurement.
{"formula": "AuTiF6", "space_group": "P-1", "property": "electric field gradients and quadrupole couplings", "method": {"name": "r²SCAN+U+rVV10 (U = 1.4 eV on Ti)", "program": "dft", "known_error": "These runs use the DFT code's usual PAW data, as the ground state did."}, "notes": ["The gradients are for atoms at rest. Vzz is the tensor's principal value of largest size. A coupling is the size of eQVzz/h, for the isotope's tabulated quadrupole moment Q (Stone, IAEA, INDC(NDS)-0833, 2021). A site's number counts its element's sites in the structure's order.", "Spin–orbit coupling is left out, which can move the gradients at and beside Au. In our tests it moved some heavy elements' by next to nothing, and Bi's in Bi₂Se₃ by over half.", "The gradients are those of the magnetic state, whose order, uneven filling of the orbitals or slight distortion can give a site a gradient or an asymmetry that the structure's symmetry forbids. Where it makes a site's atoms differ, the largest is given. An NQR line leaves out the hyperfine field of that order, which would split it.", "The remaining notes are on the crystal's structure and ground state.", "With spin–orbit coupling a gap in r²SCAN+U+rVV10 is usually too narrow, so it needn't be nearer the real one than the gap without.", "r²SCAN+U+rVV10 can choose the wrong magnetic order, or give one to a crystal that really has none."], "caution": "The crystal's structure or ground state is in some doubt; see the notes after the results.", "structure": {"cell": {"a": 4.999, "b": 5.008, "c": 5.47, "alpha": 66.73, "beta": 87.76, "gamma": 61.4}, "sites": [["Au", "1a", 0, 0, 0], ["Ti", "1f", 0.5, 0, 0.5], ["F", "2i", 0.1393, 0.1459, 0.2626], ["F", "2i", 0.2425, 0.1888, 0.7228], ["F", "2i", 0.4847, 0.3965, 0.2959]], "relaxed_in": "r²SCAN+U+rVV10 (U = 1.4 eV on Ti)", "starting_structure": "a calculated one from the Alexandria database"}, "values": {"sites": {"Au": {"Vzz_1e21_V_per_m2": -26.7, "asymmetry": 0.1, "Vzz_axis": "at 87° to its shortest bond (to F)", "isotope": "197Au", "quadrupole_coupling_size_MHz": 353, "highest_NQR_line_MHz": 177}, "Ti": {"Vzz_1e21_V_per_m2": -7.76, "asymmetry": 0.05, "isotope": "49Ti", "quadrupole_coupling_size_MHz": 46.3, "highest_NQR_line_MHz": 9.93}, "F1": {"Vzz_1e21_V_per_m2": 13.3, "asymmetry": 0.28}, "F2": {"Vzz_1e21_V_per_m2": 11.9, "asymmetry": 0.28}, "F3": {"Vzz_1e21_V_per_m2": 3.86, "asymmetry": 0.35}}}, "ground_state": {"method": "r²SCAN+U+rVV10", "program": "dft", "energy_above_hull_meV_per_atom": 49, "magnetic_order": "antiferromagnetic"}, "notes_on_the_results": {"notes": ["By Löwdin's projections in the DFT code, Au's d orbitals hold 9.20 electrons, and dxy + dx²−y² − (dxz + dyz)/2 − dz² is −0.64, with z along the axis of Vzz. These counts move charge from anions to cations, so they compare only between sites with like neighbours, and to about 0.03 electron. A positive imbalance makes Vzz more positive, but uneven p orbitals, which aren't counted, often outweigh it.", "The gradient at Au is less sure than the known error says. Those of linear gold(I) were 11 to 38% too small, and those of square-planar gold(III) up to 1.9 mm/s off, most of all where the measured one is near zero.", "The remaining notes are on the crystal's structure and ground state.", "The crystal has moments on Au, which has no U, and in our tests on such compounds the gap in r²SCAN+U+rVV10 was typically a third of HSE06's."]}, "run_times": {"this_property": ["r²SCAN+U+rVV10 single point with electric field gradients (16 atoms, 192 k-points, spin-polarised): 50 s on 16 vCPUs (Intel Xeon).", "r²SCAN+U+rVV10 single point (16 atoms, 192 k-points, spin-polarised): 65 s on 16 vCPUs (AMD EPYC).", "Together these used 31 vCPU-minutes."]}}